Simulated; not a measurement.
{"formula": "Fe7Ti5O18", "space_group": "P1", "property": "relaxed structure and formation energy", "method": {"name": "r²SCAN+U (U = 2.5 eV on Fe and 1.4 eV on Ti)", "program": "dft", "known_error": "On oxides and halides with a U in our tests, it missed measured formation enthalpies by 0.03 eV per atom and volumes by 1% on average. Its competing phases and elements may have used any of our builds. Put on one zero, their energies agreed within 0.13 meV per atom in nine of ten, but about one magnetic run in fifty ended in another state."}, "notes": ["A learned potential took the relaxation's first steps, and DFT finished it. No distortion of lower symmetry was looked for, except any that an order of spins or orbitals brings, so the crystal may be unstable against one.", "The hull is built from a list of measured and predicted phases of these elements, in the same method. Most of those were relaxed by a learned potential and then loosely by DFT, which in a few left the potential's cell as it was.", "The energies of the metals with a U, and of O₂, F₂ and Cl₂, each have a shift that is fitted to measured formation enthalpies.", "A label such as Fe1 counts that element's sites, in the structure's order.", "The formation energy is relative to Fe's fitted energy, Ti's fitted energy and O₂'s fitted energy.", "Our list of phases has no other structure of this formula, so none was compared.", "In our tests on oxides, the gap in r²SCAN with a U missed measured ones by 0.5 eV on average, and was about as often too wide as too narrow.", "r²SCAN+U can choose the wrong magnetic order, or give one to a crystal that really has none."], "caution": "Some of these results are doubtful; see the notes after them.", "values": {"formation_energy_eV_per_atom": -2.433, "energy_above_hull_meV_per_atom": 11, "band_gap_eV": 0.92, "gap_is_direct": false, "least_direct_gap_eV": 0.94, "density_g_per_cm3": 4.83, "volume_Å3_per_atom": 10.53, "magnetic_order": "ferrimagnetic", "kind_of_order_is_decided_in_this_method": true, "net_moment_μB_per_formula_unit": 20.0, "dimensions_of_bonding": 3, "is_polar": true, "nearest_neighbours_Å": {"Ti–O": 1.86, "Fe–O": 1.94}, "neighbours": {"Fe1 and Fe5": "6 O at 1.94 to 2.20 Å [FeO₆ octahedron, uneven bonds, angles 76 to 107°]", "Fe2, Fe3, Fe4, Fe6 and Fe7": "6 O at 2.01 to 2.26 Å [FeO₆ octahedron, uneven bonds, angles 74 to 105°]", "Ti1, Ti2, Ti3, Ti4 and Ti5": "6 O at 1.86 to 2.19 Å [TiO₆ octahedron, uneven bonds, angles 78 to 106°]", "O1, O14 and O15": "1 Ti at 1.87 to 1.90 Å and 3 Fe at 2.02 to 2.20 Å", "O2, O5, O7, O8, O9, O11, O13 and O18": "2 Ti at 1.86 to 2.11 Å and 2 Fe at 2.02 to 2.24 Å", "O3, O10 and O16": "2 Ti (1 at 1.86 to 1.90 and 1 at 2.11 to 2.19 Å) and 2 Fe at 2.01 to 2.24 Å", "O4, O6 and O17": "3 Fe at 1.94 to 2.19 Å and 1 Ti at 2.01 to 2.14 Å", "O12": "2 Ti at 1.89 and 2.19 Å and 2 Fe at 2.01 and 2.26 Å"}, "shortest_distances_of_other_pairs_Å": {"Fe–Ti": 2.9, "Fe–Fe": 2.95, "Ti–Ti": 2.98}, "lowest_mixture_of_other_formulas": [{"formula": "FeTiO3", "space_group": "P-1", "share_of_atoms": 0.833, "formation_energy_eV_per_atom": -2.592, "structure_is_from": "the Materials Project"}, {"formula": "Fe2O3", "space_group": "R-3c", "share_of_atoms": 0.167, "formation_energy_eV_per_atom": -1.703, "structure_is_from": "the Materials Project"}], "energy_above_that_mixture_meV_per_atom": 11}, "structure": {"cell": {"a": 5.544, "b": 7.494, "c": 8.835, "alpha": 112.75, "beta": 105.99, "gamma": 96.18}, "sites": [["Fe", "1a", 0, 0, 0], ["Fe", "1a", -0.0015, 0.5089, 0.0079], ["Fe", "1a", 0.2341, 0.8812, 0.3364], ["Fe", "1a", 0.3256, 0.833, 0.6626], ["Fe", "1a", 0.5762, 0.2083, 0.0042], ["Fe", "1a", 0.6563, 0.1744, 0.3355], ["Fe", "1a", 0.9024, 0.5516, 0.6688], ["Ti", "1a", 0.2337, 0.3718, 0.3346], ["Ti", "1a", 0.3235, 0.3404, 0.673], ["Ti", "1a", 0.5821, 0.7189, 0.0042], ["Ti", "1a", 0.6517, 0.6736, 0.3346], ["Ti", "1a", 0.9083, 0.0499, 0.6703], ["O", "1a", -0.0145, 0.3146, 0.1146], ["O", "1a", 0.0065, 0.3274, 0.7558], ["O", "1a", 0.0247, 0.3436, 0.46], ["O", "1a", 0.2208, 0.0431, 0.8725], ["O", "1a", 0.2103, 0.0631, 0.5786], ["O", "1a", 0.2525, 0.0857, 0.2309], ["O", "1a", 0.3331, 0.6388, 0.7851], ["O", "1a", 0.3482, 0.6535, 0.428], ["O", "1a", 0.3783, 0.6852, 0.1357], ["O", "1a", 0.5487, 0.3905, 0.232], ["O", "1a", 0.5215, 0.374, 0.5417], ["O", "1a", 0.5628, 0.3994, 0.8952], ["O", "1a", 0.6548, 0.9749, 0.4516], ["O", "1a", 0.6765, 0.9967, 0.0911], ["O", "1a", 0.7055, 0.0195, 0.8024], ["O", "1a", 0.8684, 0.7141, 0.2156], ["O", "1a", 0.8852, 0.7145, 0.9168], ["O", "1a", 0.8978, 0.7432, 0.559]], "relaxed_in": "r²SCAN+U (U = 2.5 eV on Fe and 1.4 eV on Ti)", "before_relaxation": {"source": "a calculated one from the Materials Project", "space_group": "P1", "cell": {"a": 5.563, "b": 7.631, "c": 8.939, "alpha": 113.14, "beta": 105.33, "gamma": 96.06}, "sites": [["Fe", "1a", 0, 0, 0], ["Fe", "1a", 0.005, 0.4998, 0.0024], ["Fe", "1a", 0.2533, 0.8768, 0.332], ["Fe", "1a", 0.3369, 0.827, 0.6662], ["Fe", "1a", 0.5819, 0.203, 0.0025], ["Fe", "1a", 0.6722, 0.1635, 0.3347], ["Fe", "1a", 0.9275, 0.5448, 0.6728], ["Ti", "1a", 0.2509, 0.369, 0.3302], ["Ti", "1a", 0.3446, 0.3286, 0.6706], ["Ti", "1a", 0.5884, 0.7068, 0.0032], ["Ti", "1a", 0.6669, 0.6672, 0.3365], ["Ti", "1a", 0.9253, 0.0425, 0.6734], ["O", "1a", 0.0037, 0.3079, 0.1187], ["O", "1a", 0.022, 0.32, 0.7544], ["O", "1a", 0.0514, 0.3508, 0.4722], ["O", "1a", 0.2174, 0.0309, 0.8645], ["O", "1a", 0.2363, 0.057, 0.5765], ["O", "1a", 0.2549, 0.0786, 0.2321], ["O", "1a", 0.3293, 0.6319, 0.7845], ["O", "1a", 0.3526, 0.6509, 0.4261], ["O", "1a", 0.3791, 0.6738, 0.1298], ["O", "1a", 0.5626, 0.393, 0.247], ["O", "1a", 0.5643, 0.3745, 0.5498], ["O", "1a", 0.5818, 0.4025, 0.8882], ["O", "1a", 0.6838, 0.9658, 0.4528], ["O", "1a", 0.6864, 0.9796, 0.0937], ["O", "1a", 0.7157, 0.009, 0.7962], ["O", "1a", 0.8717, 0.6987, 0.2071], ["O", "1a", 0.8906, 0.707, 0.8975], ["O", "1a", 0.9086, 0.7256, 0.5583]]}}, "notes_on_the_results": {"notes": ["Through its 6 O, each Fe shares faces with 0 to 1 Fe and 0 to 1 Ti, edges with 0 to 3 Fe and 0 to 3 Ti, and corners with 1 to 9 Fe (Fe–O–Fe 113 to 135°) and 0 to 8 Ti. Through their 6 O, Ti1, Ti3 and Ti5 each share a face with 1 Fe, edges with 1 Fe and 2 Ti, and corners with 9 Fe. Through their 6 O, Ti2 and Ti4 each share a face with 1 Fe, edges with 3 Ti, and corners with 9 Fe.", "Occupations of the d shells' natural orbitals, out of 1 for each spin, with U = 2.5 eV on Fe and 1.4 eV on Ti: Fe1, majority 1.00 × 3, 0.99 × 2 and minority 0.26, 0.25, 0.12, 0.11 × 2; Fe2, majority 1.00 × 2, 0.99 × 2, 0.98 and minority 0.96, 0.14, 0.08, 0.04 × 2; Fe3, majority 1.00 × 2, 0.99 × 2, 0.98 and minority 0.96, 0.12, 0.09, 0.05, 0.04; Fe4, majority 1.00 × 2, 0.99 × 3 and minority 0.96, 0.13, 0.08, 0.05, 0.04. Other sites are left out.", "The electrons with a U may settle in several states, and this is the lowest that a search found in this cell.", "The band gap is indirect, from the zone-boundary point k = (0.5, 0.5, −0.5) to the zone-boundary point k = (0, 0.5, 0). Both edges of the gap belong to the minority spin. The least direct gap within one spin lies at the zone-boundary point k = (0.5, 0.5, −0.5). Here k is in the reciprocal axes of the conventional cell."]}, "run_times": {"relaxation_and_ground_state": ["The learned potential PET-OMat, first guess at the structure, which DFT may not use (30 atoms): 13 s on 4 vCPUs (AMD EPYC).", "r²SCAN+U single point, 2 runs (30 atoms, spin-polarised): 4.6 min (45 k-points) and 11 min (36 k-points) on 4 vCPUs (Intel Xeon 6975P-C).", "r²SCAN+U single point, 3 runs (30 atoms, spin-polarised): from 59 s (36 k-points) to 3.8 min (192 k-points) on 16 vCPUs (AMD EPYC), summing to 7.3 min.", "r²SCAN+U search for the lowest filling of the orbitals, 2 runs (30 atoms, 12 k-points, spin-polarised, light settings): 6.6 to 29 min each on 4 vCPUs (AMD EPYC).", "r²SCAN+U relaxation (30 atoms, 80 k-points, spin-polarised, 10 steps): 18 s on one H100 GPU.", "r²SCAN+U single point, 57 runs: from 19 s (30 atoms, 24 k-points, spin-polarised, light settings) to 4.5 min (60 atoms, 40 k-points, spin-polarised, light settings) on 16 vCPUs, summing to 2.1 h.", "r²SCAN+U relaxation, 2 runs (spin-polarised): 4.3 min (60 atoms, 32 k-points, 8 steps) and 7.4 min (30 atoms, 80 k-points, 13 steps) on 16 vCPUs (AMD EPYC).", "r²SCAN+U single point with band energies, 2 runs (30 atoms, 140 k-points, spin-polarised): 96 s (bands at 37 k-points) and 3.0 min (bands at 188 k-points) on 16 vCPUs (AMD EPYC).", "Together these used 43 vCPU-hours and 18 s of an H100."]}}